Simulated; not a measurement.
{"formula": "Ag2Au3Zn2", "space_group": "Immm", "property": "optical response and colour of a metal", "method": {"name": "r²SCAN", "program": "dft", "known_error": "In our tests on 21 metals, its reflectance near 633 nm missed the measured one by 4 percentage points in the median, but by 19 to 28 in copper, TiN and AuAl₂, and in an earlier test by 38 in VN."}, "notes": ["The spectrum is that of independent particles, without local fields or spin–orbit coupling. The free electrons' damping isn't calculated, but taken as 0.1 eV. The transitions between bands are smeared by 0.1 eV, and their lifetimes, which would smooth peaks and dips, are left out.", "A reflectance is a flat surface's at normal incidence, and the colour is that of its mirror reflection in daylight. They and ε are means over polarisations. The film is free-standing and has that mean ε, and the sunlight is AM1.5G. The sphere is far smaller than the wavelength, and a value for a range is a mean over photon energy.", "r²SCAN puts the filled d bands of Ag and Au too high, so any transitions from them begin too low, in a true metal by some tenths of an eV.", "The lowest plasmon is taken as the first energy at which ε₁ rises through zero with an ε₂ under 2, or under 5 if that zero is sharp."], "values": {"unscreened_plasma_energy_of_free_electrons_eV": 7.25, "least_unscreened_plasma_energy_over_polarisations_eV": 6.3, "polarisation_of_plasmon_and_onset": "along b", "lowest_plasmon_eV": null, "interband_onset_eV": null, "reflectance_percent": {"450 nm": 61, "550 nm": 66, "633 nm": 76, "650 nm": 76}, "permittivity_at_633_nm": {"ε1": -15, "ε2": 11}, "interband_ε2": {"0.5 eV": 75, "0.75 eV": 46, "1 eV": 27, "1.25 eV": 18, "1.5 eV": 13, "2 eV": 10, "3 eV": 7.5, "5 eV": 4.0}, "plasmonic_quality_−ε1/ε2_at_633_nm": 1.3, "colour_CIELAB": {"L*": 86, "a*": 3, "b*": 5, "C*": 6}, "sunlight_absorbed_by_an_opaque_piece_percent": 24, "daylight_through_a_10_nm_film_percent": 32, "width_of_hyperbolic_range_eV": 0.0, "absorption_of_a_small_sphere_in_water_um2_per_um3": {"400 to 700 nm": 21, "700 to 1350 nm": 3.0}, "mean_interband_ε2_from_800_to_2500_nm": 33}, "structure": {"cell": {"a": 2.864, "b": 4.195, "c": 19.456}, "sites": [["Ag", "4i", 0, 0, 0.4282], ["Au", "2a", 0, 0, 0], ["Au", "4j", 0.5, 0, 0.2965], ["Zn", "4j", 0.5, 0, 0.1556]], "relaxed_in": "r²SCAN", "starting_structure": "a calculated one from the Alexandria database"}, "ground_state": {"method": "r²SCAN", "program": "dft", "energy_above_hull_meV_per_atom": 66, "magnetic_order": "none"}, "notes_on_the_results": {"notes": ["The free electrons' plasma energy is 7.25 eV (7.5 along a, 7.9 along b and 6.3 along c). The plasmon is given for light polarised along b, where the crystal conducts best. That polarisation's ε₁ first rises through zero at 5.82 eV, but with an ε₂ of 3.7 that is too damped to count as a plasmon. With such a loss a zero counts only if its width is under a fifth of its energy, and this one's width is 5.13 eV. That polarisation has no plasmon up to 23 eV.", "For light polarised along b, the ε₂ of the transitions between bands is already over 1 at 0.3 eV, the lowest energy that is looked at, so no onset is given.", "At 633 nm, depending on the polarisation, it reflects 73% along a, 81% along b and 73% along c, a contrast of 8 points.", "The absorption of a small sphere of it in water has no strong, clear peak between 0.5 and 5 eV, but rises to 98 μm² per μm³ by 5 eV. The sphere's plasmon needs ε₁ near −3.5 and a small ε₂.", "From 6.50 eV to 7.98 eV, ε₁ is negative for one polarisation and positive for another, and that is the widest of several such stretches. But to count as hyperbolic it has to be larger in size than ε₂ in both, and no such range is 0.05 eV wide. Within that stretch it comes nearest at 7.16 eV, where ε is −0.32 + 3.5i along a, 0.38 + 3.5i along b and 0.44 + 3.1i along c."]}, "run_times": {"this_property": ["r²SCAN single point with independent-particle optics (7 atoms, 640 k-points, 320-point k-mesh for the optics, 98 bands, k·p interpolation between the k-points): 1.9 min on 4 vCPUs (Intel Xeon)."]}}